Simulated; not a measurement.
{"formula": "CuMnPdO4", "space_group": "Imma", "property": "relaxed structure and formation energy", "method": {"name": "r²SCAN+U (U = 1.7 eV on Mn)", "program": "dft", "known_error": "On oxides and halides with a U in our tests, it missed measured formation enthalpies by 0.03 eV per atom and volumes by 1% on average. Its competing phases and elements may have used any of our builds. Put on one zero, their energies agreed within 0.13 meV per atom in nine of ten, but about one magnetic run in fifty ended in another state."}, "notes": ["A learned potential took the relaxation's first steps, and DFT finished it. No distortion of lower symmetry was looked for, except any that an order of spins or orbitals brings, so the crystal may be unstable against one.", "The hull is built from a list of measured and predicted phases of these elements, in the same method. Most of those were relaxed by a learned potential and then loosely by DFT, which in a few left the potential's cell as it was.", "The energies of the metals with a U, and of O₂, F₂ and Cl₂, each have a shift that is fitted to measured formation enthalpies.", "A label such as O1 counts that element's sites, in the structure's order.", "The formation energy is relative to fcc Cu, Mn's fitted energy, fcc Pd (ferromagnetic in r²SCAN, unlike the real metal; the moments lower that metal by about 10 meV per Pd atom) and O₂'s fitted energy.", "Our list of phases has no other structure of this formula, so none was compared.", "r²SCAN binds monovalent Cu in oxides too weakly against divalent Cu and the metal, by about 0.1 eV for each Cu atom in our test against measurement. So it makes Cu₂O unstable against CuO and Cu, though the real one is stable.", "In our tests on oxides, the gap in r²SCAN with a U missed measured ones by 0.5 eV on average, and was about as often too wide as too narrow.", "r²SCAN+U can choose the wrong magnetic order, or give one to a crystal that really has none."], "caution": "Some of these results are doubtful; see the notes after them.", "values": {"formation_energy_eV_per_atom": -1.135, "energy_above_hull_meV_per_atom": 100, "band_gap_eV": 0.2, "gap_is_direct": false, "least_direct_gap_eV": 0.52, "density_g_per_cm3": 6.25, "volume_Å3_per_atom": 10.97, "magnetic_order": "antiferromagnetic", "kind_of_order_is_decided_in_this_method": true, "net_moment_μB_per_formula_unit": 0.0, "dimensions_of_bonding": 3, "is_polar": false, "nearest_neighbours_Å": {"Cu–O": 1.96, "Mn–O": 1.97, "Pd–O": 2.04}, "neighbours": {"Cu": "4 O (2 at 1.96 and 2 at 2.03 Å) [CuO₄ tetrahedron, angles 103 to 112°]", "Mn": "6 O (4 at 1.97 and 2 at 2.21 Å) [MnO₆ octahedron, uneven bonds, angles 84 to 96°]", "Pd": "6 O (4 at 2.04 and 2 at 2.05 Å) [PdO₆ octahedron, angles 85 to 95°]", "O1": "2 Mn at 1.97 Å, 1 Cu at 2.03 Å and 1 Pd at 2.05 Å", "O2": "1 Cu at 1.96 Å, 2 Pd at 2.04 Å and 1 Mn at 2.21 Å"}, "shortest_distances_of_other_pairs_Å": {"Mn–Mn": 2.9, "Pd–Pd": 3.01, "Mn–Pd": 3.03, "Cu–Mn": 3.48, "Cu–Pd": 3.49, "Cu–Cu": 3.49}, "lowest_mixture_of_other_formulas": [{"formula": "CuPdO2", "space_group": "Pmna", "share_of_atoms": 0.571, "formation_energy_eV_per_atom": -0.785, "structure_is_from": "the Materials Project"}, {"formula": "MnO2", "space_group": "P4_2/mnm", "share_of_atoms": 0.429, "formation_energy_eV_per_atom": -1.836, "structure_is_from": "the Materials Project"}], "energy_above_that_mixture_meV_per_atom": 100}, "structure": {"cell": {"a": 5.798, "b": 6.017, "c": 8.805}, "sites": [["Cu", "4e", 0, 0.25, 0.6392], ["Mn", "4c", 0.25, 0.25, 0.25], ["Pd", "4a", 0, 0, 0], ["O", "8h", 0, 0.0299, 0.2323], ["O", "8i", 0.2368, 0.25, 0.9996]], "relaxed_in": "r²SCAN+U (U = 1.7 eV on Mn)", "before_relaxation": {"source": "a calculated one from the Alexandria database", "space_group": "Imma", "cell": {"a": 5.93, "b": 6.097, "c": 8.866}, "sites": [["Cu", "4e", 0, 0.25, 0.6375], ["Mn", "4c", 0.25, 0.25, 0.25], ["Pd", "4a", 0, 0, 0], ["O", "8h", 0, 0.0282, 0.2343], ["O", "8i", 0.2366, 0.25, 0.9996]]}}, "notes_on_the_results": {"notes": ["Through its 4 O, Cu shares corners with 6 Mn and 6 Pd. Through its 6 O, Mn shares edges with 2 Mn and 4 Pd, and corners with 6 Cu. Through its 6 O, Pd shares edges with 4 Mn and 2 Pd, and corners with 6 Cu.", "Occupations of the d shells' natural orbitals, out of 1 for each spin, with U = 1.7 eV on Mn: Mn, majority 1.00, 0.99 × 2, 0.98, 0.53 and minority 0.23, 0.15, 0.08, 0.06, 0.05.", "The electrons with a U may settle in several states, and this is the lowest that a search found in this cell.", "The band gap is indirect, from a point near k = (0.15, 0, 0.15) to the zone-boundary point k = (0, 0, 1). The least direct gap lies at a point near k = (0.44, 0.41, 0.13). Here k is in the reciprocal axes of the conventional cell."]}, "run_times": {"relaxation_and_ground_state": ["The learned potential PET-OMat, first guess at the structure, which DFT may not use (14 atoms): 13 s on 4 vCPUs (AMD EPYC).", "r²SCAN+U single point, 2 runs (14 atoms, 72 k-points, spin-polarised): 18 to 19 s each on 4 vCPUs (AMD EPYC).", "r²SCAN+U search for the lowest filling of the orbitals, 2 runs (14 atoms, 16 k-points, spin-polarised, light settings): 12 to 26 s each on 4 vCPUs (AMD EPYC).", "r²SCAN+U relaxation, 2 runs (14 atoms, 245 k-points, spin-polarised, 6 steps): 24 to 26 s each on 16 vCPUs (AMD EPYC).", "r²SCAN+U single point, 7 runs (14 atoms, spin-polarised, light settings): from 11 s (45 k-points) to 27 s (6×6×6 k-mesh) on 4 vCPUs (AMD EPYC), summing to 2.5 min.", "r²SCAN+U single point, 10 runs (spin-polarised): from 9 s (14 atoms, 200 k-points, light settings) to 40 s (28 atoms, 108 k-points, light settings) on 16 vCPUs (AMD EPYC), summing to 3.4 min.", "r²SCAN+U single point with band energies, 4 runs (14 atoms, 245 k-points, spin-polarised): from 13 s (bands at 15 k-points) to 34 s (bands at 242 k-points) on 16 vCPUs (AMD EPYC), summing to 76 s.", "Together these used 1.7 vCPU-hours."]}}